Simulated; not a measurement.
{"formula": "Sc2Al", "space_group": "P6_3/mmc", "property": "relaxed structure and ground state", "method": {"name": "PBE", "program": "VASP 6.6.1", "in_general": "The crystal is relaxed with density functional theory in VASP, a plane-wave PAW code, using PBE, a GGA functional, with spin. DFT starts from a learned potential's guess (PET-MAD or PET-OMat) where that lies near the starting structure, and from the starting structure too where the guess goes far. A few collinear magnetic orders are tried wherever a moment survives, and the relaxation keeps the starting symmetry unless such an order lowers it. All this is at 0 K, for perfectly ordered crystals, without zero-point energy, spin–orbit coupling, a Hubbard U or long-range dispersion forces. VASP gives the energies, forces and stresses, and our own optimiser moves the atoms and the cell, with the stress corrected for the finite cutoff."}, "structure": {"cell": {"a": 4.897, "c": 6.165}, "sites": [["Sc", "2a", 0, 0, 0], ["Sc", "2c", "1/3", "2/3", 0.25], ["Al", "2d", "1/3", "2/3", 0.75]], "relaxed_in": "PBE", "starting_structure": "a calculated one from the Materials Project", "before_relaxation": {"space_group": "P6_3/mmc", "cell": {"a": 4.893, "c": 6.161}, "sites": [["Sc", "2a", 0, 0, 0], ["Sc", "2c", "1/3", "2/3", 0.25], ["Al", "2d", "1/3", "2/3", 0.75]]}}, "values": {"volume_Å3_per_atom": 21.34, "density_g_per_cm3": 3.03, "formation_energy_eV_per_atom": -0.352, "band_gap_eV": 0.0, "magnetic_order": "none"}, "notes_on_the_results": {"notes": ["Relaxed Sc₂Al: space group P6_3/mmc, 6 atoms in the primitive cell, 21.34 Å³ per atom, 3.03 g/cm³", "Neighbours: Sc1 has 8 Sc (2 at 3.08 and 6 at 3.22 Å) and 6 Al at 3.22 Å. Sc2 has 5 Al (3 at 2.83 and 2 at 3.08 Å) and 6 Sc at 3.22 Å. Al has 11 Sc (3 at 2.83, 2 at 3.08 and 6 at 3.22 Å).", "Formation energy: −0.352 eV per atom, from hcp Sc (space group P6_3/mmc) and fcc Al (space group Fm-3m).", "Magnetism: no moments. No lower state came from starting with parallel or opposed spins.", "Band gap (PBE): none, so it is a metal. The density of states at the Fermi level, averaged over about 0.1 eV, is 1.39 per eV per atom."]}, "run_times": {"this_calculation": ["VASP, PBE single point, 10 runs: from 18 s (6 atoms, 240 k-points, light settings) to 3.0 min (12 atoms, 120 k-points, spin-polarised, light settings) on 16 vCPUs, summing to 11 min.", "The learned potential PET-OMat, finite-difference Hessian to precondition DFT's relaxation, 2 runs (6 atoms): 9 to 10 s each on 4 vCPUs (AMD EPYC).", "VASP, PBE relaxation, 2 runs (6 atoms, 2 steps): 37 s (180 k-points) and 63 s (448 k-points) on 16 vCPUs (AMD EPYC).", "VASP, PBE single point with band energies (6 atoms, 448 k-points, bands at 104 k-points): 46 s on 16 vCPUs (Intel Xeon).", "Together these used 3.6 vCPU-hours."]}}